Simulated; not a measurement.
{"what": "Modifying a surface, as before an etch: OH replaced by Cl, on a rearranged form of hydroxylated hexagonal La₂O₃(0001), with OH", "coverage": "3 exchanges in the cell, which is 2.5 per nm², or 1/3 for each (1×1) cell of the unreconstructed face", "series": "The coverage changes, through 1, 3, 6, 9 and 12 in the cell.", "method": "Plane-wave PAW DFT in our DFT code, with a smooth cutoff centred on 570 eV, a Γ-centred 2×2 mesh, a dipole correction, and Gaussian smearing of 0.02 eV, extrapolated to zero. Slabs and gases were relaxed in r²SCAN+rVV10. RPBE, rev-vdW-DF2 and HSE06 are single points on the r²SCAN+rVV10 structures and lattice, and of those only rev-vdW-DF2 has dispersion. The cell keeps the untreated lattice, so a modified layer can be strained. Energies have no zero-point, thermal or spin–orbit terms, and none is a barrier. Each slab's energy had a search for lower electronic states, spin-polarised ones included (a lighter one in HSE06). Each gas is the lowest of a few shapes, in each functional's own lowest spin, which needn't be the measured ground state.", "starting_surface": "La₃₆H₁₂O₆₀, over 120.3 Å². The slab was cut from the bulk crystal, with 2 layers of five planes, of which the lowest is held. Water was split on it, at places that were sought with the learned potential PET-MAD and ranked in r²SCAN+rVV10. Its top layer is an oxyhydroxide, with one OH in twelve buried. Its back is bare and relaxed. The ending has many forms. This is the lowest that a search found in this cell, and an adsorbate may bring about a lower one. All that, and any count in its name, describes the surface as it was first made. A further search with nothing added, on learned potentials and then in DFT, found a rearranged form, which is the start here. Its energy against the first, in eV a cell, is -0.18 in r²SCAN+rVV10, +0.01 in RPBE and -0.14 in rev-vdW-DF2. Back bonds broken: none. New ones: none. A real surface needn't have this form.", "search": "Basin hopping with short anneals, on the learned potentials PET-MAD-XS and PET-MAD-S (1.6), which have no spin, tried 5,742 structures, with the added atoms on the surface, in its bonds and beneath it. The lowest from a search that began on the surface as it was first made was a start and a candidate too. The lowest structures with other added elements were also tried here, first on a learned potential. The structure shown was missed by this coverage's own search, and made from the lowest with another element in the added one's place. The surface's own atoms could move, but none was added or lost beyond the exchange, which fixes only the net composition. A structure didn't count if a molecule had come off (but for a hydride that hydrogen bonds hold), if two like added atoms had bonded, if one lay among the held atoms, or if it stood over 6 Å above the starting top. DFT calculated 20 of them and relaxed 20, with PET-MAD-S choosing the optimiser's steps. The lowest in this cell needn't be the real surface's form, nor one that it can reach.", "known_errors": "This surface's values haven't been checked against measurements. On elemental metals, r²SCAN+rVV10 overbound 14 measured adatoms by a mean 12% of their bonds (0.41 eV), and RPBE erred by 5%. Against nine measured enthalpies of reactions among main-group gases, the bare electronic energies were off by a mean 2% (0.16 eV) in r²SCAN+rVV10, 8% in RPBE, 5% in rev-vdW-DF2 and 2% in HSE06. Against four of tungsten's fluorides, which also lack spin–orbit coupling, r²SCAN+rVV10 overbound by a mean 7% (0.9 eV). Removal energies haven't been checked against measurements, and aren't etch rates. They can jump by several eV between coverages, with how well the hole heals. Of about 1,600 whose remaining atoms another calculation also reached, a fifth were over 10% lower with the rest in its lowest known form. RPBE's removal energies can be far below the others'. In one test each on Si, TiN and HfO₂, relaxing the slabs in RPBE at its own volume raised them by 1, 5 and 19% (up to 0.65 eV), which closed under a fifth of that difference. A second search, twice as hard and from another seed, ended over 0.05 eV a cell above or below the first in 3 of 78 plain overlayers, and in 33 of 76 rebuilt layers. Those 33 differed by a median 3% of the mean reaction energy (0.04 eV), and four by over 10%. On the same structures and one k-point, VASP differed from our DFT code by a mean 0.7% in both 173 reaction energies (0.01 eV) and 100 removal energies (0.03 eV). Lower structures can still have been missed. A rebuilt layer's shift of levels depends on the structure that its search ended in, which all the methods share. In 76 such layers a second search moved it by a mean 22% (0.24 eV) in r²SCAN+rVV10, and by up to 2 eV, with a change of sign. It moved 78 plain overlayers' shifts by a mean 4%, and seven of those by 0.05 to 0.5 eV.", "lowest_structure_in_r²SCAN+rVV10": "Back bonds broken in the cell, besides those of the atoms that were exchanged: 2. Added atoms that lie beneath a neighbour: 0. New bonds among the surface's own atoms: 6 La–O. These changes count from a shifted, turned or mirrored copy of the starting surface, which is nearer to this structure.", "reaction_energies_eV (negative is downhill)": [{"reaction": "OH(surface) + HCl(g) → Cl(surface) + H₂O(g)", "mean_from_the_starting_surface": {"r²SCAN+rVV10": -1.16, "RPBE": -1.05, "rev-vdW-DF2": -1.08, "HSE06": -1.14}, "methods_on_its_sign": "they agree", "mean_from_1_to_3_in_the_cell": {"r²SCAN+rVV10": -1.01, "RPBE": -1.05, "rev-vdW-DF2": -0.97, "HSE06": -1.01}}, {"reaction": "OH(surface) + 1/2 Cl₂(g) → Cl(surface) + 1/2 O₂(g) + 1/2 H₂(g)", "mean_from_the_starting_surface": {"r²SCAN+rVV10": 0.36, "RPBE": 0.41, "rev-vdW-DF2": 0.48, "HSE06": 0.5}, "methods_on_its_sign": "they agree"}], "the_modified_layer": {"about": "All in r²SCAN+rVV10, as means over each group. For the surface's own atoms, two numbers are the values before and after the modification. Bonds are judged by distance. A back bond joins two of the starting surface's atoms, other than H and terminal groups, and counts as broken once it's 25% longer or another atom has gone into it. ICOHP (more negative for a stronger covalent bond, and not a bond energy) and the bond order ICOBI come from our DFT code's own, still provisional projection, and compare only between bonds of the same elements. Bader's charges are left out where their basins are in doubt. Löwdin's depend on the projection, and show only trends. An H on an anion can lie near enough to La to count as bonded to it, here and in the removals, which is only a contact.", "added_atoms": [{"atoms": "3 Cl, bonded to 3 La", "height_over_those_Å": 1.88, "Bader_charge_e": -0.81, "Löwdin_charge_e": -0.43, "Cl–La": {"length_Å": 3.103, "range_Å": [3.04, 3.22], "ICOHP_eV": -1.92, "ICOBI": 0.3}}], "lowest_and_highest_added_atom_over_the_starting_top_Å": [-0.55, -0.38], "mean_distance_to_the_nearest_like_added_atom_Å": {"Cl": 6.31}, "the_surface's_atoms": [{"atoms": "9 La, bonded to 1 Cl of the added atoms", "rise_Å": 0.07, "Bader_charge_e": [2.15, 2.14], "change_of_Löwdin_charge_e": -0.02, "back_bonds_an_atom": {"before": 6.9, "kept": 5.9, "broken": 0.2, "lost_in_the_exchange": 0.8, "new": {"O": 0.3}}, "kept_back_bonds": {"to": "O", "length_Å": [2.516, 2.534], "ICOHP_eV": [-3.09, -3.06], "ICOBI": [0.433, 0.437]}}], "broken_back_bonds_in_the_cell": 2}, "levels_eV": {"about": "The edges are the highest filled and lowest empty levels on the mesh, from the vacuum over the top face. The whole slab's are often states of its untreated back, so the upper half's take only levels with a third or more of their weight above about the starting slab's middle, and can jump by 1 eV or more as a level crosses that share. They are a thin slab's, which may be surface states, and aren't the bulk's ionisation energy or electron affinity.", "edges": {"r²SCAN+rVV10": {"before": {"whole_slab": [-4.64, -0.8], "upper_half": [-4.64, -0.8]}, "after": {"whole_slab": [-5.58, -1.47], "upper_half": [-5.58, -1.47]}}, "HSE06": {"before": {"whole_slab": [-5.26, -0.8], "upper_half": [-5.26, -0.8]}, "after": {"whole_slab": [-6.2, -1.15], "upper_half": [-6.2, -1.15]}}}, "rise_of_the_vacuum_level_over_the_held_atoms'_potential": {"r²SCAN+rVV10": 0.99, "RPBE": 0.99, "rev-vdW-DF2": 0.96, "HSE06": 0.98}}, "other_structures": {"others_that_r²SCAN+rVV10_relaxed_to_within_0.01_to_0.2_eV_a_cell": 4, "some_with_other_sites_or_bonds (which needn't be the next lowest)": [{"r²SCAN+rVV10_energy_above_this_one_eV_a_cell": 0.13, "added_atoms": "2 Cl bonded to 3 La; 1 Cl bonded to 2 La. Broken bonds of the surface's own: 0. New ones: 2."}, {"r²SCAN+rVV10_energy_above_this_one_eV_a_cell": 0.15, "added_atoms": "3 Cl bonded to 3 La. Broken bonds of the surface's own: 1. New ones: 3."}, {"r²SCAN+rVV10_energy_above_this_one_eV_a_cell": 0.15, "added_atoms": "3 Cl bonded to 3 La. Broken bonds of the surface's own: 1. New ones: 4."}]}, "structure": {"about": "Relaxed in r²SCAN+rVV10, in Cartesian Å, and without its 68 deepest atoms.", "cell": [[11.786, 0.0, 0.0], [-5.893, 10.207, 0.0], [0.0, 0.0, 32.0]], "added": ["Cl -5.86 10.17 13.91", "Cl 0.11 6.87 13.86", "Cl 5.40 3.11 13.73"], "others": ["H -1.34 3.01 14.39", "H -4.04 7.53 14.34", "H 1.68 9.97 14.07", "H 2.22 3.51 14.06", "H 3.66 6.68 14.06", "H 4.16 0.16 14.06", "O -1.73 3.22 13.54", "O -3.99 7.06 13.50", "O 1.87 10.09 13.13", "O 2.05 3.48 13.12", "O 3.82 6.76 13.11", "O 4.06 0.03 13.11", "La 7.97 4.58 12.85", "La 9.74 1.13 12.02", "La -2.12 7.98 11.95", "La -0.04 4.37 11.95", "La 5.86 7.81 11.94", "La 2.12 1.21 11.81", "La 2.04 7.97 11.73", "O -2.04 5.62 11.68", "La 3.78 4.70 11.65", "La 5.99 0.94 11.65", "O 7.96 2.68 11.55", "O 6.32 5.45 11.49", "O 0.00 1.93 11.21", "O -4.21 9.24 11.19", "O 4.20 9.22 11.18", "O 1.48 5.81 11.09", "O -0.12 8.54 11.07", "H 6.18 3.71 10.76", "H 9.20 3.39 10.61", "H 7.56 6.21 10.60", "O 2.43 3.25 10.30", "O 4.05 0.47 10.29"]}, "run_times": ["r²SCAN+rVV10 relaxation of the starting surface in our DFT code, with other functionals' single points, 2 runs (108 atoms): 783 to 1,994 s each on 16 vCPUs (AMD EPYC, Intel Xeon).", "r²SCAN+rVV10 relaxations of a gas in our DFT code, with other functionals' single points, 5 runs (2 to 3 atoms): 29 to 800 s each on 8 vCPUs (AMD EPYC).", "r²SCAN+rVV10 relaxations with the treatment undone, in our DFT code (108 atoms): 368 s on 16 vCPUs (Intel Xeon 6975P-C).", "HSE06 single points in our DFT code, from r²SCAN+rVV10's states (108 atoms): 1,208 s on 32 vCPUs (Intel Xeon).", "basin hopping on the learned potentials PET-MAD-XS and PET-MAD-S (1.6), 3 runs (105 atoms): 842 to 1,337 s each on 16 vCPUs (AMD EPYC, Intel Xeon).", "r²SCAN+rVV10 relaxations of a coverage's candidates in our DFT code, with other functionals' single points, 3 runs (105 atoms): 1,276 to 4,627 s each on 16 vCPUs (AMD EPYC, AMD EPYC 9755).", "relaxations with a learned potential, and not DFT, 2 runs (105 atoms): 1 to 2 s each on one shared H100.", "a look for atoms to remove, on the learned potential PET-MAD-S (1.6): 1 s on 16 vCPUs (AMD EPYC 9755).", "HSE06 single points in our DFT code, from r²SCAN+rVV10's states (105 atoms): 61 s on one H100."]}